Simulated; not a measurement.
{"formula": "C20H14Cl2N2", "space_group": "P-1", "property": "band gap", "method": {"name": "HSE06, without phonons or spin–orbit coupling, but for the values that name the coupling", "program": "dft", "known_error": "In our tests on crystals of molecules or rare-gas atoms, HSE06's gap was 2 to 4.6 eV narrower than our G₀W₀'s and 3.8 narrower than one measured band gap, though 0.3 above one edge of absorption."}, "notes": ["Coordinates of k are in the reciprocal axes of the conventional cell."], "values": {"band_gap_eV": 4.49, "gap_type": "direct", "valence_top_at": "zone-boundary point k = (0.5, 0, 0)", "conduction_bottom_at": "zone-boundary point k = (0.5, 0, 0)", "least_direct_gap_eV": 4.49, "band_gap_with_spin_orbit_eV": 4.49}, "structure": {"cell": {"a": 8.829, "b": 9.599, "c": 10.593, "alpha": 91.15, "beta": 97.53, "gamma": 116.18}, "sites": [["C", "2i", 0.0156, 0.1779, 0.3207], ["C", "2i", 0.078, 0.8805, 0.159], ["C", "2i", 0.0745, 1.0027, 0.2293], ["C", "2i", 0.079, 0.7369, 0.6466], ["C", "2i", 0.1142, 0.6374, 0.7268], ["C", "2i", 0.1252, 0.7464, 0.5247], ["C", "2i", 0.1931, 0.5505, 0.688], ["C", "2i", 0.2073, 0.0971, 0.3279], ["C", "2i", 0.2232, 0.8579, 0.1881], ["C", "2i", 0.203, 0.6595, 0.4844], ["C", "2i", 0.2091, 0.0094, 0.8573], ["C", "2i", 0.2362, 0.5614, 0.5658], ["C", "2i", 0.3249, 0.2033, 0.694], ["C", "2i", 0.3317, 0.1653, 0.8203], ["C", "2i", 0.3522, 0.0728, 0.3555], ["C", "2i", 0.3581, 0.953, 0.2841], ["C", "2i", 0.4185, 0.5843, 0.1212], ["C", "2i", 0.426, 0.5502, 0.2481], ["C", "2i", 0.4461, 0.3428, 0.6597], ["C", "2i", 0.4622, 0.2739, 0.9112], ["H", "2i", 0.0263, 0.1932, 0.9151], ["H", "2i", 0.0956, 0.821, 0.4609], ["H", "2i", 0.2163, 0.4724, 0.7512], ["H", "2i", 0.1873, 0.0197, 0.9554], ["H", "2i", 0.2328, 0.7648, 0.1356], ["H", "2i", 0.2246, 0.1224, 0.6209], ["H", "2i", 0.2352, 0.6666, 0.3888], ["H", "2i", 0.2646, 0.9277, 0.8554], ["H", "2i", 0.2906, 0.4886, 0.5332], ["H", "2i", 0.3202, 0.5029, 0.0475], ["H", "2i", 0.3326, 0.4404, 0.2746], ["H", "2i", 0.4562, 0.1446, 0.4302], ["H", "2i", 0.4383, 0.3659, 0.56], ["H", "2i", 0.4686, 0.9307, 0.3038], ["N", "2i", 0.0456, 0.9417, 0.7744], ["N", "2i", 0.1661, 0.2044, 0.3838], ["Cl", "2i", 0.0476, 0.6115, 0.8759], ["Cl", "2i", 0.4786, 0.2305, 0.0696]], "relaxed_in": "r²SCAN+rVV10", "starting_structure": "a measured one from the Crystallography Open Database"}, "ground_state": {"method": "r²SCAN+rVV10", "program": "dft", "energy_above_hull_meV_per_atom": 263, "band_gap_eV": 3.77, "magnetic_order": "none"}, "notes_on_the_results": {"notes": ["The conduction bands are as low at a point near k = (0.5, 0.06, −0.32), to within 0.01 eV.", "Spin–orbit coupling doesn't change the gap in r²SCAN on this structure, and so is taken not to change HSE06's.", "The remaining notes are on the crystal's structure and ground state.", "Its volume ends 7% smaller than in the measured structure from which it began. The calculation leaves out thermal and zero-point expansion."]}, "run_times": {"this_property": ["HSE06 single point with band energies (76 atoms, 8 k-points, bands at 5 k-points): 86 s on 32 vCPUs (Intel Xeon).", "r²SCAN single point, 2 runs (76 atoms): 23 s (18 k-points) and 28 s (60 k-points) on 16 vCPUs (Intel Xeon).", "r²SCAN single point with band energies, 3 runs (76 atoms, 18 k-points): from 24 s (bands at 15 k-points) to 69 s (bands at 38 k-points) on 16 vCPUs (Intel Xeon), summing to 2.5 min.", "r²SCAN+SOC single point with band energies (76 atoms, 18 k-points, with a search for the band edges over many further k-points): 57 s on 16 vCPUs (Intel Xeon).", "Together these used 1.9 vCPU-hours.", "Of these, the runs added for a study of the band edges with spin–orbit coupling (methods run: r²SCAN, r²SCAN+SOC) used 69 vCPU-minutes.", "A calculation may also rest on runs that weren't added for it."]}}